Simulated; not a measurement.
{"formula": "MgGaAlTe2Se2", "space_group": "C2", "property": "electronic permittivity and Born charges", "method": {"name": "HSE06 perturbation theory, with the ions held, on the structure from r²SCAN+rVV10", "program": "dft", "known_error": "In our tests of HSE06 on 19 crystals without moments, the electronic permittivity was typically 2% from the measured one, and at worst 35% too low."}, "notes": ["The indices and the reflectance, at normal incidence, hold well below the gap and above the vibrations, and the polarisability is by Clausius and Mossotti's relation. A single permittivity is a mean over directions, and the single index and the reflectance follow from the mean electronic permittivity. The principal indices are listed lowest first, and the birefringence is their spread.", "Tensors have x along a and y in the plane of a and b, and a Born tensor is that of the atom at its site's listed position, with a row for each direction of the field.", "The structure's stability wasn't tested in HSE06.", "The values leave out spin–orbit coupling.", "The remaining notes are on the crystal's structure and ground state.", "The gap in r²SCAN+rVV10 is typically 20 to 30% too narrow, by our tests.", "With spin–orbit coupling a gap in r²SCAN+rVV10 is usually too narrow, so it needn't be nearer the real one than the gap without."], "values": {"electronic_permittivity": 6.16, "refractive_index": 2.48, "principal_refractive_indices": [2.461, 2.493, 2.494], "birefringence": 0.033, "reflectance_below_the_gap": 0.181, "electronic_polarisability_Å3_per_formula_unit": 30.2, "electronic_permittivity_tensor": [[6.08, 0, -0.05], [0, 6.22, 0], [-0.05, 0, 6.19]], "born_charges_e": [{"site": "Mg", "mean": 2.09, "tensor": [[2.21, 0, -0.14], [0, 1.81, 0], [0.39, 0, 2.24]]}, {"site": "Ga", "mean": 2.61, "tensor": [[2.47, 0, 0.4], [0, 2.76, 0], [-0.54, 0, 2.6]]}, {"site": "Al", "mean": 2.42, "tensor": [[2.32, 0, -0.45], [0, 2.61, 0], [0.54, 0, 2.33]]}, {"site": "Te", "mean": -1.56, "tensor": [[-1.22, 0.63, -0.13], [0.53, -1.58, -0.03], [-0.32, -0.03, -1.89]]}, {"site": "Se", "mean": -2.0, "tensor": [[-2.28, -0.15, 0.23], [-0.2, -2.01, 0.68], [0.13, 0.48, -1.69]]}]}, "structure": {"cell": {"a": 8.348, "b": 11.104, "c": 5.912, "beta": 133.16}, "sites": [["Mg", "2a", 0, 0, 0], ["Ga", "2a", 0, 0.4888, 0], ["Al", "2b", 0, 0.7265, 0.5], ["Te", "4c", 0.2255, 0.3485, 0.4847], ["Se", "4c", 0.2275, 0.6212, 0.9876]], "relaxed_in": "r²SCAN+rVV10", "starting_structure": "a calculated one from the Open Quantum Materials Database"}, "ground_state": {"method": "r²SCAN+rVV10", "program": "dft", "energy_above_hull_meV_per_atom": 45, "magnetic_order": "none"}, "run_times": {"this_property": ["HSE06 single point (7 atoms, 3×3×3 k-mesh): 25 s on 16 vCPUs (Intel Xeon).", "HSE06 DFPT permittivity and Born charges with their ground state (7 atoms, 3×3×3 k-mesh, further k-points of its own for the field's response): 4.4 min on 16 vCPUs (Intel Xeon).", "Together these used 77 vCPU-minutes."]}}